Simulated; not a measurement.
{"formula": "YMn6Al6", "space_group": "Imm2", "property": "plasma frequency and Fermi velocity", "method": {"name": "r²SCAN", "program": "The DFT code and BoltzTraP2 26.3.1", "known_error": "In our tests on 28 metals, its plasma frequencies missed the measured ones by 13% in the median and were mostly too high, most of all in the magnets Fe and FeSn, at 1.7 and 2.6 times the measured."}, "notes": ["BoltzTraP2 interpolated the bands from 1560 irreducible k-points. The sums over the Fermi surface are at 300 K, without spin–orbit coupling. The plasma frequency is Drude's, unscreened. All electrons are taken to have one mean free path λ, which isn't calculated. Correlations that make electrons heavier are left out.", "These are the figures of the magnetic order that is given, and can change much with that order.", "The remaining notes are on the crystal's structure and ground state.", "r²SCAN can give a metal moments that are too large, or that the real one lacks, and can choose the wrong order.", "r²SCAN's large moments on Mn made several metals' volumes over 5% too large in our tests."], "structure": {"cell": {"a": 8.761, "b": 9.01, "c": 5.141}, "sites": [["Y", "2a", 0, 0, 0], ["Mn", "4c", 0.2366, 0, 0.4898], ["Mn", "8e", 0.249, 0.2547, 0.76], ["Al", "4c", 0.3437, 0, 0.9714], ["Al", "4d", 0, 0.1941, 0.5103], ["Al", "4d", 0, 0.3509, 0.027]], "relaxed_in": "r²SCAN", "starting_structure": "a calculated one from the Materials Project"}, "values": {"plasma_frequency_eV": 1.76, "rms_fermi_velocity_1e5_m_per_s": 1.97, "resistivity_times_mean_free_path_1e-16_ohm_m2": 35.2, "lowest_plasma_frequency_eV": 1.65, "highest_plasma_frequency_eV": 1.92, "resistivity_times_mean_free_path_along_best_axis_1e-16_ohm_m2": 29.4, "resistivity_times_mean_free_path_along_worst_axis_1e-16_ohm_m2": 40.4}, "ground_state": {"method": "r²SCAN", "program": "dft", "energy_above_hull_meV_per_atom": 33, "magnetic_order": "antiferromagnetic"}, "notes_on_the_results": {"notes": ["The plasma frequency is 1.92 eV along a, 1.69 along b and 1.65 along c, with a root mean square of 1.76. On their own k-mesh, these sums have 0.47 states per eV and atom at the Fermi level.", "The resistivity times λ is 29.4 × 10⁻¹⁶ Ω m² along a, 37.7 along b and 40.4 along c, with a harmonic mean of 35.2.", "The remaining notes are on the crystal's structure and ground state.", "The crystal's relaxation began in space group Immm with 13 atoms in the primitive cell, and didn't keep that symmetry."]}, "run_times": {"this_property": ["r²SCAN single point with band energies, 14 runs (26 atoms, 224 k-points, spin-polarised): from 56 s (bands at 48 k-points) to 4.0 min (bands at 320 k-points) on 16 vCPUs (AMD EPYC), summing to 32 min.", "BoltzTraP2, band interpolation and Boltzmann transport, 5 runs (26 atoms): from 4 s (18 bands, 48 irreducible k-points) to 26 s (20 bands, 1,560 irreducible k-points) on 4 vCPUs (AMD EPYC), summing to 49 s.", "Together these used 8.7 vCPU-hours."]}}